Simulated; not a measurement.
{"formula": "Sb4Se3S3", "space_group": "Pmc2_1", "property": "point defect", "of": {"defect": "Ni on Sb's site", "site": ["Sb", "2b", 0.5, 0.4212, 0.9395]}, "method": {"name": "r²SCAN+rVV10 supercell at one k-point, searched from several starting structures in PBEsol, corrected for its size, and set against HSE06's band edges", "program": "VASP 6.6.1, with our DFT code for the band edges and the permittivity, and pydefect 0.10.1 for the correction", "known_error": "Twenty-nine levels of Ti to Cu, nearly all in tetrahedral semiconductors, were 0.2 eV from measured ones on average, but both in gaps of over 3.5 eV were 0.8 too high; formation energies were 0.5 eV off for Schottky and Frenkel pairs, nearly all in halides, and a like calculation of neutral oxygen vacancies was 0.8 eV off."}, "notes": ["Charges from +3 to −3 were calculated, in a supercell of 60 atoms whose images lie 11.4 Å apart. There, at one mean-value k-point, away from Γ, VASP relaxed 36 defect structures with PBEsol, and then, with r²SCAN+rVV10, the best at each charge that the defect held. A relaxation stops, often at its first step in the second functional, once it is predicted to gain under 4 meV more in the first or 8 meV in the second, and that gain is counted. One that runs out of steps may have up to 50 meV left. The size correction (after Kumagai and Oba) uses a static permittivity of 12 to 130 by axis. Of three sites it is on the one that is lowest at a charge of −1, by 0.63 and 0.65 eV in PBEsol. Its other charges were started only there, and on another site its levels may differ. Of the four sites that Sb has, only three were calculated.", "Only the nearest neighbours are listed, so longer bonds may be left out.", "The remaining notes are on the crystal's structure and ground state.", "Without spin–orbit coupling, a narrow gap in r²SCAN+rVV10 of a compound of Sb, Te, Hg or Tl can be too wide as well as too narrow."], "caution": "Some of these results are doubtful; see the notes after them.", "structure": {"cell": {"a": 3.913, "b": 11.407, "c": 11.611}, "sites": [["Sb", "2a", 0, 0.0885, 0], ["Sb", "2a", 0, 0.2937, 0.3222], ["Sb", "2b", 0.5, 0.2098, 0.6225], ["Sb", "2b", 0.5, 0.4212, 0.9395], ["Se", "2a", 0, 0.049, 0.6869], ["Se", "2a", 0, 0.3815, 0.5285], ["Se", "2b", 0.5, 0.1233, 0.4152], ["S", "2a", 0, 0.3099, 0.8472], ["S", "2b", 0.5, 0.1968, 0.0932], ["S", "2b", 0.5, 0.4454, 0.2651]], "relaxed_in": "r²SCAN+rVV10", "starting_structure": "a calculated one from the Materials Project"}, "values": {"host_band_gap_eV": 1.49, "stable_charges": [1, -1, -2, -3], "transition_levels": [{"charges": "+1/-1", "above_valence_band_eV": 0.46, "below_conduction_band_eV": 1.03}, {"charges": "-1/-2", "above_valence_band_eV": 0.94, "below_conduction_band_eV": 0.56}, {"charges": "-2/-3", "above_valence_band_eV": 1.25, "below_conduction_band_eV": 0.24}], "formation_energy_with_fermi_level_at_valence_band_top_eV": {"+1": 0.86, "0": 1.5, "-1": 1.78, "-2": 2.72, "-3": 3.97}, "formation_energy_with_fermi_level_in_mid_gap_eV": 1.04, "growth_for_these_energies": {"favours_the_defect": "most", "chemical_potentials_from_elements_at_0_K_eV": {"Ni": -0.78, "Sb": -0.35}, "in_equilibrium_with": ["the phases into which the crystal would decompose, in its place", "solid Sb₂S₃ from the Materials Project", "solid Ni₃S₄ from the Materials Project", "solid NiS₂ from the Materials Project"]}, "unpaired_electrons": {"+1": 0, "-1": 0, "-2": 1, "-3": 0}, "capture_of_a_carrier": {"charge_before": 1, "captures": "electron", "zero_phonon_line_eV": 0.85, "relaxation_energy_eV": 0.88, "mean_phonon_energy_meV": 16, "huang_rhys_factor": 54.5, "classical_barrier_to_nonradiative_capture_eV": 0.0, "emission_peak_if_radiative_eV": null, "emission_width_at_300_K_eV": null}}, "ground_state": {"method": "r²SCAN+rVV10", "program": "our DFT code", "energy_above_hull_meV_per_atom": 7, "magnetic_order": "none"}, "notes_on_the_results": {"notes": ["Aligned by the mean electrostatic potential, HSE06's valence-band top lies 0.21 eV below r²SCAN+rVV10's, and its conduction-band bottom 0.15 eV above r²SCAN+rVV10's, whose gap is 1.13 eV with the supercell's settings. These values leave out spin–orbit coupling, which narrows the ground state's gap by 0.05 eV. Unless it is said below, a deep level stays put while those edges move, so its depth changes by that edge's shift.", "The level (+1/−1) takes more than one electron at once (negative U), and there the charge 0 lies 0.18 eV higher.", "At a charge of −1, it has 4 S at 2.21 to 2.27 Å, where Sb had 4 S at 2.53 to 3.12 Å and 2 Se at 3.16 Å (of which 2 Se are now 3.95 Å away), and lies 1.0 Å off the site, and one S atom has moved 0.7 Å towards the defect's site. At a charge of −2, with one unpaired electron and 80% of the atoms' spin on one Ni, it has 4 S at 2.28 to 2.35 Å, where Sb had 4 S at 2.53 to 3.12 Å and 2 Se at 3.16 Å (of which 2 Se are now 4.05 Å away), and lies 1.1 Å off the site, and one S atom has moved 0.7 Å towards the defect's site. At a charge of +1, it has 4 S at 2.16 to 2.18 Å, where Sb had 4 S at 2.53 to 3.12 Å and 2 Se at 3.16 Å (of which 2 Se are now 4.07 Å away), and lies 1.1 Å off the site, and one S atom has moved 1.3 Å off its site, and two S have formed a bond of 2.04 Å. At a charge of −3, it has 3 S at 2.17 to 2.20 Å and 1 Sb at 2.52 Å, where Sb had 4 S at 2.53 to 3.12 Å and 2 Se at 3.16 Å (of which 2 Se are now 4.33 Å away and 1 S is now 3.66 Å away), and lies 1.6 Å off the site.", "These energies put the crystal 7 meV per atom above its competing phases of other formulas, which is within the functional's error, so it is taken as level with them, which narrows the chemical potentials' range or fixes them.", "At a charge of +1 the defect can capture an electron from the conduction-band bottom, which frees 0.85 eV. The atoms then move, by 12.0 amu^½ Å in mass-weighted distance, and give 0.88 eV to phonons, which is more than that, so it gives off no light. Of that relaxation, 0.11 eV is the correction for the cell's size, mostly for the ions' polarisation beyond it. The motion and its forces are only those within the cell. By the forces that set off that motion, the phonons' mean energy is 16 meV, and so the Huang–Rhys factor is 54. The two states' parabolas cross 0.00 eV up, which is the classical barrier to capture without light. Any error in HSE06's gap passes into these energies. This capture is at the level (+1/0), 0.64 eV above the valence-band top and 0.85 eV below the conduction-band bottom. That isn't among the levels above, since the state at a charge of 0 misses being stable by 0.18 eV where it comes nearest. In that state, with one unpaired electron and 45% of the atoms' spin on one Ni, it has 4 S at 2.20 to 2.26 Å, where Sb had 4 S at 2.53 to 3.12 Å and 2 Se at 3.16 Å (of which 2 Se are now 4.05 Å away), and lies 1.0 Å off the site, and one S atom has moved 0.7 Å towards the defect's site. Stiff modes rule the phonons' mean energy, so the Huang–Rhys factor is a lower bound. This isn't the light of a transition within Ni's own d or f shells, which wasn't calculated. In our tests in GaN, this method's emission peaks were 0.15 to 0.9 eV too low.", "At a charge of +3 at least one starting structure didn't settle, or rearranged the whole cell, and is left out. Where Ni has a partly filled d or f shell, its levels are less sure, since r²SCAN misplaces such a shell. That near the conduction-band bottom, and at so high a charge, (−2/−3) may not lie in the gap at all, given the error of the correction for the cell's size.", "These further numbers aren't settled. States at a charge of +3 and +2 aren't counted, since a carrier is too loosely held for this method to be trusted on its energy. If they are counted, then by r²SCAN+rVV10's own states, at +3, +2, +1, 0, −1, −2 and −3, (+3/+2) lies 0.03 eV above the valence-band top, and (+2/+1) lies 0.10 eV above the valence-band top. A carrier in a wide orbital is counted from its band edge there, and moves with it from r²SCAN to HSE06. The energy of so spread a hole depends on the cell. At its one k-point, the perfect crystal's highest filled level lies 0.09 eV below the valence-band top.", "With the Fermi level less than 0.17 eV below the conduction-band bottom its energy is below zero, so it would form until it had pushed the Fermi level back."]}, "run_times": {"this_property": ["Our DFT code, r²SCAN single point, 2 runs (20 atoms): 11 s (20 k-points) and 1.7 min (90 k-points) on 4 vCPUs.", "Our DFT code, r²SCAN single point with band energies, 3 runs (20 atoms): from 8 s (48 k-points, bands at 4 k-points) to 37 s (20 k-points, bands at 60 k-points) on 16 vCPUs, summing to 73 s.", "Our DFT code, r²SCAN single point with band energies (20 atoms, 20 k-points, bands at 13 k-points): 23 s on 4 vCPUs (AMD EPYC 9R45).", "Our DFT code, HSE06 single point with band energies (20 atoms, 32 k-points, bands at 2 k-points): 2.9 min on 32 vCPUs (AMD EPYC).", "Our DFT code, r²SCAN DFPT Γ-point phonons, permittivity and Born charges with their ground state (20 atoms, 40 k-points, 160-point k-mesh for the density and further k-points of its own for the field's response): 13 s on one H100 GPU.", "Our DFT code, r²SCAN DFPT Γ-point phonons with their ground state (20 atoms, 162 k-points): 4.8 min on 16 vCPUs (AMD EPYC).", "pydefect, finite-size charge corrections, 46 runs: 2 to 22 s each on 4 vCPUs, summing to 2.7 min.", "Its runs, timed or not, include those on the perfect crystal, and any on an element, but not those behind its hull of competing phases."]}}